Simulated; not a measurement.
{"formula": "PdSc6Se3S2", "space_group": "C2/m", "property": "relaxed structure and formation energy", "method": {"name": "r²SCAN", "program": "dft", "known_error": "On compounds other than oxides and halides in our tests, it missed measured formation enthalpies by 0.06 eV per atom and volumes by 1.6% on average. Its competing phases and elements may have used any of our builds. Put on one zero, their energies agreed within 0.13 meV per atom in nine of ten, but about one magnetic run in fifty ended in another state."}, "notes": ["A learned potential took the relaxation's first steps, and DFT finished it. No distortion of lower symmetry was looked for, except any that an order of spins or orbitals brings, so the crystal may be unstable against one.", "The hull is built from a list of measured and predicted phases of these elements, in the same method. Most of those were relaxed by a learned potential and then loosely by DFT, which in a few left the potential's cell as it was.", "In our tests the cohesive energies of 22 transition metals missed by 0.4 eV per atom on average, and a compound carries its elements' errors in proportion.", "The states at the Fermi level are averaged over about 0.1 eV.", "A label such as Sc1 counts that element's sites, in the structure's order.", "Our list of phases has no other structure of this formula, so none was compared."], "structure": {"cell": {"a": 16.65, "b": 3.75, "c": 7.695, "beta": 103.34}, "sites": [["Pd", "2a", 0, 0, 0], ["Sc", "4i", 0.1661, 0, 0.0993], ["Sc", "4i", 0.1719, 0, 0.5717], ["Sc", "4i", 0.4956, 0, 0.7578], ["Se", "2c", 0, 0, 0.5], ["Se", "4i", 0.3326, 0, 0.1679], ["S", "4i", 0.3318, 0, 0.6635]], "relaxed_in": "r²SCAN", "before_relaxation": {"source": "a calculated one from the Alexandria database", "space_group": "C2/m", "cell": {"a": 16.659, "b": 3.75, "c": 7.739, "beta": 103.22}, "sites": [["Pd", "2a", 0, 0, 0], ["Sc", "4i", 0.1679, 0, 0.1024], ["Sc", "4i", 0.1724, 0, 0.5708], ["Sc", "4i", 0.4948, 0, 0.7539], ["Se", "2c", 0, 0, 0.5], ["Se", "4i", 0.3339, 0, 0.1671], ["S", "4i", 0.3322, 0, 0.6637]]}}, "values": {"formation_energy_eV_per_atom": -1.727, "energy_above_hull_meV_per_atom": 75, "cohesive_energy_eV_per_atom": 5.21, "band_gap_eV": 0.0, "states_at_fermi_level_per_eV_per_atom": 0.5, "unenhanced_sommerfeld_coefficient_mJ_per_K2_per_mol_of_atoms": 1.18, "density_g_per_cm3": 4.81, "volume_Å3_per_atom": 19.48, "magnetic_order": "none", "dimensions_of_bonding": 3, "is_polar": false, "nearest_neighbours_Å": {"Sc–S": 2.59, "Pd–Sc": 2.63, "Sc–Se": 2.7}, "neighbours": {"Pd": "6 Sc (4 at 2.63 and 2 at 2.69 Å) [octahedron, angles 87 to 93°]", "Sc1": "2 S at 2.61 Å, 1 Pd at 2.69 Å, 3 Se (1 at 2.70 and 2 at 2.79 Å) and 7 Sc (1 at 3.61, 2 at 3.65 and 4 at 3.75 Å)", "Sc2": "3 S (1 at 2.59 and 2 at 2.60 Å), 3 Se (2 at 2.76 and 1 at 2.79 Å) and 3 Sc (2 at 3.58 and 1 at 3.61 Å) [ScS₃Se₃ octahedron, angles 86 to 93°]", "Sc3": "2 Pd at 2.63 Å, 1 S at 2.66 Å, 3 Se (2 at 2.74 and 1 at 2.79 Å) and 9 Sc at 3.65 to 3.88 Å", "Se1 and Se2": "6 Sc at 2.70 to 2.79 Å", "S": "6 Sc at 2.59 to 2.66 Å"}, "shortest_distances_of_other_pairs_Å": {"Pd–Pd": 3.75}, "lowest_mixture_of_other_formulas": [{"formula": "Sc2SeS", "space_group": "P6_3/mmc", "share_of_atoms": 0.667, "formation_energy_eV_per_atom": -2.017, "structure_is_by_analogy": true}, {"formula": "ScPd", "space_group": "Pm-3m", "share_of_atoms": 0.167, "formation_energy_eV_per_atom": -0.908, "structure_is_from": "the Materials Project"}, {"formula": "ScSe", "space_group": "P6_3/mmc", "share_of_atoms": 0.167, "formation_energy_eV_per_atom": -1.836, "structure_is_by_analogy": true}], "energy_above_that_mixture_meV_per_atom": 75}, "notes_on_the_results": {"notes": ["Through its 3 Se and 2 S, Sc1 shares edges with 8 Sc, and corners with 9 Sc (Sc–S/Se–Sc 88 to 179°). Through its 3 Se and 3 S, Sc2 shares edges with 12 Sc, and corners with 6 Sc (Sc–S/Se–Sc 179 to 180°). Through its 3 Se and 1 S, Sc3 shares edges with 5 Sc, and corners with 10 Sc (Sc–S/Se–Sc 86 to 180°). That count leaves out Pd.", "The formation energy is relative to fcc Pd (ferromagnetic in r²SCAN, unlike the real metal; the moments lower that metal by about 10 meV per Pd atom), hcp Sc (ferromagnetic in r²SCAN, unlike the real metal; the moments lower that metal by about 40 meV per Sc atom), trigonal Se and orthorhombic S₈.", "The ScSe in the mixture lies 33 meV per atom below a measured form, which is in space group Fm-3m (COD 1537916).", "No lower state came from starting with parallel or opposed spins."]}, "run_times": {"relaxation_and_ground_state": ["The learned potential PET-MAD, first guess at the structure, which DFT may not use (12 atoms): 21 s on 4 vCPUs (AMD EPYC).", "r²SCAN single point, 2 runs (12 atoms): 13 s (160 k-points, light settings) and 15 s (36 k-points, spin-polarised) on 4 vCPUs (AMD EPYC).", "r²SCAN single point, 11 runs (12 atoms): from 11 s to 18 s (both of those: 160 k-points, spin-polarised, light settings) on 16 vCPUs (AMD EPYC), summing to 2.5 min.", "r²SCAN relaxation (12 atoms, 160 k-points, 6 steps): 16 s on 16 vCPUs (AMD EPYC).", "r²SCAN single point with band energies (12 atoms, 192 k-points, bands at 282 k-points): 14 s on 16 vCPUs (AMD EPYC).", "Together these used 52 vCPU-minutes."]}}